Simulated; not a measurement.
{"formula": "MgPtAu4", "space_group": "C2/c", "property": "band gap", "method": {"name": "HSE06, without phonons or spin–orbit coupling", "program": "dft", "known_error": "In our tests HSE06 closed several narrow gaps, of up to 0.3 eV, and an optical one of 0.75 eV. A zero can also be false where the real crystal has a lower symmetry."}, "values": {"band_gap_eV": 0.0, "band_gap_with_spin_orbit_eV": null}, "structure": {"cell": {"a": 8.642, "b": 5.019, "c": 9.796, "beta": 106.96}, "sites": [["Mg", "4c", 0.25, 0.25, 0], ["Pt", "4e", 0, 0.5829, 0.25], ["Au", "8f", 0.0824, 0.2535, 0.5004], ["Au", "8f", 0.1665, 0.0782, 0.25]], "relaxed_in": "r²SCAN", "starting_structure": "a calculated one from the Alexandria database"}, "ground_state": {"method": "r²SCAN", "program": "dft", "energy_above_hull_meV_per_atom": 77, "band_gap_eV": 0.0, "band_gap_with_spin_orbit_eV": 0.0, "magnetic_order": "none"}, "notes_on_the_results": {"notes": ["HSE06 with spin–orbit coupling wasn't run, since so plain a metal would have no gap with it either."]}, "run_times": {"this_property": ["HSE06 single point with band energies (12 atoms, 100 k-points, bands at 6 k-points): 36 s on 16 vCPUs (AMD EPYC)."]}}